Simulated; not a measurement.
{"formula": "SbOF3", "space_group": "P4_2/mnm", "property": "Bader charges", "method": {"name": "r²SCAN+rVV10, with Bader's analysis of the density", "program": "our DFT code", "known_error": "In our tests on over 100 crystals, our DFT code's and VASP's mean charges of an element differed by 0.01 e in the median, and by about 0.3 e at most, in perchlorates, where our DFT code's match a calculation with all the electrons."}, "notes": ["A Bader charge is not an oxidation state: in a salt it's usually smaller, and in an alloy it also counts how the atoms share the space.", "Our own script averages the atoms' charges, and gives any maximum of the density on a bond between two like atoms of a non-metal or metalloid to those atoms.", "The values leave out spin–orbit coupling.", "The remaining notes are on the crystal's structure and ground state.", "The gap of a halide in r²SCAN+rVV10 is typically 25 to 35% too narrow, by our tests."], "caution": "The crystal's structure or ground state is in some doubt; see the notes after the results.", "values": {"mean_charges_e": {"Sb": 3.33, "O": -1.26, "F": -0.69}, "mean_basin_volumes_Å3": {"Sb": 8.6, "O": 13.9, "F": 14.2}}, "structure": {"cell": {"a": 8.369, "c": 3.716}, "sites": [["Sb", "4f", 0.1426, 0.1426, 0], ["O", "4g", 0.3789, 0.6211, 0], ["F", "4g", 0.1032, 0.8968, 0], ["F", "8i", 0.124, 0.3638, 0]], "relaxed_in": "r²SCAN+rVV10", "starting_structure": "a calculated one from the Materials Project"}, "ground_state": {"method": "r²SCAN+rVV10", "program": "our DFT code", "energy_above_hull_meV_per_atom": 52, "magnetic_order": "none"}, "notes_on_the_results": {"notes": ["The remaining notes are on the crystal's structure and ground state.", "The crystal's relaxation began in space group P-42_1m with 20 atoms in the primitive cell, and ended within 0.03 Å of the higher symmetry of space group P4_2/mnm.", "Another structure of this formula, one built by analogy with a form of IOF₃, in space group P2_12_12_1, whose strongest bonds, judged by their lengths, form a three-dimensional network, lies 46 meV per atom below the crystal."]}, "run_times": {"this_property": ["Our DFT code, r²SCAN+rVV10 single point with Bader charges (20 atoms, 160 k-points): 45 s on 4 vCPUs (Intel Xeon)."]}}